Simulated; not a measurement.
{"formula": "V2CrRh", "space_group": "P4/mmm", "property": "plasma frequency and Fermi velocity", "method": {"name": "r²SCAN", "program": "The DFT code and BoltzTraP2 26.3.1", "known_error": "In our tests on 28 metals, its plasma frequencies missed the measured ones by 13% in the median and were mostly too high, most of all in the magnets Fe and FeSn, at 1.7 and 2.6 times the measured."}, "notes": ["BoltzTraP2 interpolated the bands from 6072 irreducible k-points. The sums over the Fermi surface are at 300 K, without spin–orbit coupling. The plasma frequency is Drude's, unscreened. All electrons are taken to have one mean free path λ, which isn't calculated. Correlations that make electrons heavier are left out.", "These are the figures of the magnetic order that is given, and can change much with that order.", "The remaining notes are on the crystal's structure and ground state.", "r²SCAN puts the magnetic metals Cr, Fe and Co too low in energy beside many of their compounds, so one that has been made can seem unstable, most of all where that element is among its competing phases.", "r²SCAN can give a metal moments that are too large, or that the real one lacks, and can choose the wrong order."], "caution": "The crystal's structure or ground state is in some doubt; see the notes after the results.", "structure": {"cell": {"a": 2.954, "c": 6.023}, "sites": [["V", "2g", 0, 0, 0.2362], ["Cr", "1c", 0.5, 0.5, 0], ["Rh", "1d", 0.5, 0.5, 0.5]], "relaxed_in": "r²SCAN", "starting_structure": "a calculated one from the Alexandria database"}, "values": {"plasma_frequency_eV": 3.7, "rms_fermi_velocity_1e5_m_per_s": 3.32, "resistivity_times_mean_free_path_1e-16_ohm_m2": 13.5, "lowest_plasma_frequency_eV": 3.38, "highest_plasma_frequency_eV": 3.85, "resistivity_times_mean_free_path_along_best_axis_1e-16_ohm_m2": 12.4, "resistivity_times_mean_free_path_along_worst_axis_1e-16_ohm_m2": 16.2, "spin_polarisation_of_current_percent": 42}, "ground_state": {"method": "r²SCAN", "program": "dft", "energy_above_hull_meV_per_atom": 51, "magnetic_order": "ferrimagnetic"}, "notes_on_the_results": {"notes": ["The plasma frequency is 3.85 eV in the ab plane and 3.38 along c, with a root mean square of 3.70.", "The resistivity times λ is 12.4 × 10⁻¹⁶ Ω m² in the ab plane and 16.2 along c, with a harmonic mean of 13.5.", "The mean plasma frequency is 3.12 eV for the majority spin and 1.99 eV for the minority spin, which add in squares. In these sums the two spins have 0.56 and 0.06 states per eV and atom, with root-mean-square velocities of 2.96 and 5.54 × 10⁵ m/s. With one relaxation time, the current's spin polarisation is 42%, in favour of the majority spin.", "The remaining notes are on the crystal's structure and ground state.", "Against the structure on which the magnetic orders were first compared, the lowest one's relaxation strains the crystal by up to 1.2% and shifts atoms by up to 0.05 Å."]}, "run_times": {"this_property": ["r²SCAN single point with band energies (4 atoms, 3,872 k-points, bands at 140 k-points, spin-polarised): 28 s on 4 vCPUs (AMD EPYC).", "r²SCAN single point with band energies, 14 runs (4 atoms, 3,872 k-points, spin-polarised): from 10 s (bands at 320 k-points) to 17 s (bands at 1,012 k-points) on 16 vCPUs (AMD EPYC), summing to 3.2 min.", "BoltzTraP2, band interpolation and Boltzmann transport, 4 runs (4 atoms): from 9 s (9 bands, 140 irreducible k-points) to 51 s (10 bands, 2,176 irreducible k-points) on 4 vCPUs (AMD EPYC), summing to 88 s.", "BoltzTraP2, band interpolation and Boltzmann transport (4 atoms, 10 bands, 6,072 irreducible k-points): 3.1 min on 32 vCPUs (AMD EPYC).", "Together these used 2.6 vCPU-hours."]}}